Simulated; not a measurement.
{"formula": "IrBi2", "space_group": "P2_1/c", "property": "surface energy and work function", "of": {"face": "(1 0 0)", "termination": "Bi, with Ir at 0.78 Å beneath it as cut"}, "method": {"name": "r²SCAN+rVV10 on a slab", "program": "dft", "known_error": "In our r²SCAN tests, work functions were 0.2 eV too low on average and up to 0.7 (37 faces of 16 crystals), and five elements' mean surface energies within 21% of measurement; compounds' are untested."}, "notes": ["The surface stress is rough: in our test on one face of a metal, it went from 0.8 to 1.9 N/m with the mesh and the thickness.", "The cut breaks 8.4 Ir–Bi (2.77 Å) bonds per nm², for the two new faces together.", "The slab is bare and stoichiometric. A learned potential (PET-OMat) chose its cut and starting positions, from which r²SCAN+rVV10 relaxed it. A reconstruction may have been missed, and no other thickness was tried.", "The values leave out spin–orbit coupling."], "caution": "The crystal's structure or ground state is in some doubt; see the notes after the results.", "values": {"surface_energy_J_per_m2": 1.06, "work_function_eV": 4.49, "tensile_surface_stress_averaged_over_directions_N_per_m": 0.5, "outer_atoms_move_out_from_slab_middle_A": {"Bi": -0.07}}, "structure": {"cell": {"a": 6.91, "b": 6.814, "c": 6.995, "beta": 115.94}, "sites": [["Ir", "4e", 0.228, 0.0014, 0.2105], ["Bi", "4e", 0.1541, 0.6396, 0.325], ["Bi", "4e", 0.3537, 0.1388, 0.622]], "relaxed_in": "r²SCAN+rVV10", "starting_structure": "a calculated one from the Materials Project", "slab": {"atoms": 24, "thickness_A": 12.4, "surface_cell": {"a": 6.81, "b": 7.0, "gamma": 90.0}}}, "ground_state": {"method": "r²SCAN+rVV10", "program": "dft", "energy_above_hull_meV_per_atom": 0, "magnetic_order": "none"}, "notes_on_the_results": {"notes": ["The remaining notes are on the crystal's structure and ground state.", "The ground state's bands, in r²SCAN+rVV10, touch or overlap only slightly, and that functional can close a real gap.", "Spin–orbit coupling takes the ground state's density of states at the Fermi level from 0.07 to 0.05 per eV per atom."]}, "run_times": {"this_property": ["The learned potential PET-OMat, first guess at the structure, which DFT may not use (12 atoms): 8 s on 4 vCPUs (AMD EPYC).", "The learned potential PET-OMat, screening and relaxations of candidate slabs, 3 runs (at most 112 atoms): from 28 s (1 face) to 2.2 min (14 faces) on 16 vCPUs (Intel Xeon), summing to 3.7 min.", "r²SCAN+rVV10 relaxation in a fixed cell, 3 runs (24 atoms, 36 k-points, cell with vacuum): from 50 s to 72 s (both of those: 6 steps) on 16 vCPUs (AMD EPYC), summing to 3.0 min.", "r²SCAN+rVV10 single point, 6 runs: from 23 s (12 atoms, 640 k-points) to 56 s (24 atoms, 64 k-points, cell with vacuum) on 16 vCPUs (AMD EPYC), summing to 3.8 min.", "Together these used 2.8 vCPU-hours.", "These runs were for 3 cuts of its faces together."]}}